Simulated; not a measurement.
{"formula": "Zr3RuZn2", "space_group": "P-3m1", "property": "Bader charges", "method": {"name": "r²SCAN, with Bader's analysis of the density", "program": "our DFT code", "known_error": "In our tests on over 100 crystals, our DFT code's and VASP's mean charges of an element differed by 0.01 e in the median, and by about 0.3 e at most, in perchlorates, where our DFT code's match a calculation with all the electrons."}, "notes": ["Sites are numbered by element in the order of the structure's list, and are given only where an element's atoms differ by 0.05 e or more.", "A Bader charge is not an oxidation state: in a salt it's usually smaller, and in an alloy it also counts how the atoms share the space.", "Our own script averages the atoms' charges, and gives any maximum of the density on a bond between two like atoms of a non-metal or metalloid to those atoms.", "Electrons between the atoms, as in an electride, count as an atom's unless the density has a maximum there."], "values": {"mean_charges_e": {"Zr": 1.32, "Ru": -2.0, "Zn": -0.98}, "charges_of_unlike_sites_e": {"Zr1": 1.25, "Zr2": 1.36}, "mean_basin_volumes_Å3": {"Zr": 15.2, "Ru": 25.0, "Zn": 18.7}}, "structure": {"cell": {"a": 4.654, "c": 5.764}, "sites": [["Zr", "1a", 0, 0, 0], ["Zr", "2d", "1/3", "2/3", 0.3322], ["Ru", "1b", 0, 0, 0.5], ["Zn", "2d", "1/3", "2/3", 0.8252]], "relaxed_in": "r²SCAN", "starting_structure": "a calculated one from the Alexandria database"}, "ground_state": {"method": "r²SCAN", "program": "our DFT code", "energy_above_hull_meV_per_atom": 54, "magnetic_order": "none"}, "run_times": {"this_property": ["Our DFT code, r²SCAN single point with Bader charges (6 atoms, 972 k-points): 31 s on 4 vCPUs (Intel Xeon)."]}}